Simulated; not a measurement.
{"material": "Ti2SnC", "structure_type": "space group P6_3/mmc", "space_group": "P6_3/mmc (194)", "method": "Plane-wave PAW DFT, on a perfect, fully ordered crystal. r²SCAN, PBEsol and RPBE each relaxed it at 0 K within its space group, and searched its primitive cell for a lower electronic or magnetic state. Each keeps its own lattice. The main method is r²SCAN, whose lattice and moments any further method takes, with no such search. Spin–orbit coupling is left out unless it's named. The linearised Boltzmann equation was solved with harmonic phonons and their couplings from density-functional perturbation theory. It leaves out thermal expansion, anharmonicity, defects, and scattering by other electrons or by spins. A mean resistivity is that of the mean conductivity. A mean free path is the Fermi surface's ρλ over the resistivity, unless it's weighted by the current.", "lab_check": "This method missed its lab check. At room temperature the main method differed from the measured phonon-limited resistivities of 10 compounds by a factor of 1.6 on average (7 too low). Studies of one compound can differ by 70%. It differed from 16 less certain values, most of which include defects' resistance, by a factor of 1.9 on average (15 too low).", "conventional_cell_by_method": {"r²SCAN": {"a_A": 3.1647, "c_A": 13.7292}, "PBEsol": {"a_A": 3.1383, "c_A": 13.6408}, "RPBE": {"a_A": 3.1973, "c_A": 13.9156}}, "primitive_cell_in_r²SCAN": {"vectors_A": [[3.1647, 0.0, 0.0], [-1.5824, 2.7407, 0.0], [0.0, 0.0, 13.7292]], "fractional_sites": [["Ti", 0.3333, 0.6667, 0.5809], ["Ti", 0.6667, 0.3333, 0.0809], ["Ti", 0.6667, 0.3333, 0.4191], ["Ti", 0.3333, 0.6667, 0.9191], ["Sn", 0.3333, 0.6667, 0.25], ["Sn", 0.6667, 0.3333, 0.75], ["C", 0.0, 0.0, 0.0], ["C", 0.0, 0.0, 0.5]]}, "by_method": {"r²SCAN": {"resistivity_uohm_cm": {"295 K": {"along a": 11.0, "along c": 27.2, "mean": 13.7}, "373 K": {"along a": 14.7, "along c": 36.7, "mean": 18.4}, "673 K": {"along a": 28.9, "along c": 72.0, "mean": 36.1}}, "at_295_K": {"mean_free_path_nm": {"along a": 9.5, "along c": 9.91}, "current_weighted_mean_free_path_nm": {"along a": 10.1, "along c": 10.3}}, "on_the_0_K_Fermi_surface": {"electron_phonon_coupling": 0.266, "transport_coupling": {"along a": 0.3, "along c": 0.299}, "log_mean_phonon_meV": 28.7, "squared_plasma_energy_eV2": {"along a": 26.8, "along c": 10.7}}}, "PBEsol": {"resistivity_uohm_cm": {"295 K": {"along a": 10.6, "along c": 24.1, "mean": 13.0}, "373 K": {"along a": 14.2, "along c": 32.6, "mean": 17.5}, "673 K": {"along a": 27.9, "along c": 64.1, "mean": 34.4}}, "at_295_K": {"mean_free_path_nm": {"along a": 10.0, "along c": 10.6}, "current_weighted_mean_free_path_nm": {"along a": 10.8, "along c": 11.2}}, "on_the_0_K_Fermi_surface": {"electron_phonon_coupling": 0.244, "transport_coupling": {"along a": 0.273, "along c": 0.271}, "log_mean_phonon_meV": 29.3, "squared_plasma_energy_eV2": {"along a": 25.2, "along c": 10.9}}}, "RPBE": {"resistivity_uohm_cm": {"295 K": {"along a": 12.1, "along c": 31.0, "mean": 15.1}, "373 K": {"along a": 16.1, "along c": 41.6, "mean": 20.3}, "673 K": {"along a": 31.5, "along c": 81.4, "mean": 39.6}}, "at_295_K": {"mean_free_path_nm": {"along a": 8.89, "along c": 9.3}, "current_weighted_mean_free_path_nm": {"along a": 9.52, "along c": 9.75}}, "on_the_0_K_Fermi_surface": {"electron_phonon_coupling": 0.256, "transport_coupling": {"along a": 0.288, "along c": 0.288}, "log_mean_phonon_meV": 27.3, "squared_plasma_energy_eV2": {"along a": 23.8, "along c": 9.28}}}, "r²SCAN with spin–orbit coupling": {"resistivity_uohm_cm": {"295 K": {"along a": 11.1, "along c": 28.8, "mean": 14.0}, "373 K": {"along a": 14.9, "along c": 38.9, "mean": 18.8}, "673 K": {"along a": 29.1, "along c": 77.4, "mean": 36.8}}, "at_295_K": {"mean_free_path_nm": {"along a": 9.4, "along c": 9.78}, "current_weighted_mean_free_path_nm": {"along a": 10.0, "along c": 10.2}}, "on_the_0_K_Fermi_surface": {"electron_phonon_coupling": 0.266, "transport_coupling": {"along a": 0.301, "along c": 0.3}, "log_mean_phonon_meV": 28.7, "squared_plasma_energy_eV2": {"along a": 26.6, "along c": 10.2}}}}, "mean_resistivity_at_295_K": {"range_across_methods_as_percent_of_their_mean": 15.0, "over_copper's_in_the_same_functional": {"r²SCAN": 8.27, "PBEsol": 8.01, "RPBE": 8.12, "r²SCAN with spin–orbit coupling": 8.41}}, "convergence_in_r²SCAN_at_295_K": {"meshes": {"electrons": [20, 20, 4], "phonons": [5, 5, 1], "scattering": [20, 20, 8]}, "compared_with": "only a scattering mesh of half the divisions", "largest_change_of_the_resistivity_along_an_axis_percent": -0.2}, "run_times": ["r²SCAN relaxation of the crystal, with a search for lower electronic states, in the DFT code (8 atoms): 43 s on 32 vCPUs (AMD EPYC).", "PBEsol relaxation of the crystal, with a search for lower electronic states, in the DFT code (8 atoms): 30 s on 32 vCPUs (AMD EPYC).", "RPBE relaxation of the crystal, with a search for lower electronic states, in the DFT code (8 atoms): 46 s on 32 vCPUs (Intel Xeon).", "r²SCAN phonons and phonon-limited resistivity, in the DFT code, 2 runs (8 atoms): 67 to 74 s each on one H100.", "PBEsol phonons and phonon-limited resistivity, in the DFT code, 2 runs (8 atoms): 53 to 62 s each on one H100.", "RPBE phonons and phonon-limited resistivity, in the DFT code (8 atoms): 79 s on one H100.", "r²SCAN with spin–orbit coupling phonons and phonon-limited resistivity, in the DFT code (8 atoms): 5,040 s on 32 vCPUs (Intel Xeon).", "RPBE phonons and phonon-limited resistivity, in the DFT code (8 atoms): 998 s on 32 vCPUs (AMD EPYC 9755).", "r²SCAN with spin–orbit coupling phonons and phonon-limited resistivity, in the DFT code (8 atoms): 218 s on one H100."]}